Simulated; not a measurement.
{"formula": "HgIn2I8", "space_group": "C2/m", "property": "relaxed structure and formation energy", "method": {"name": "r²SCAN+rVV10", "program": "dft", "known_error": "On crystals of molecules or chains in our tests, it missed measured formation enthalpies by 0.07 eV per atom and volumes by 3% on average. Its competing phases and elements may have used any of our builds. Put on one zero, their energies agreed within 0.13 meV per atom in nine of ten, but about one magnetic run in fifty ended in another state."}, "notes": ["The values with spin–orbit coupling rest on a further run, with no atom moved. All the others leave it out.", "The hull is built from a list of measured and predicted phases of these elements, in the same method. Most of those were relaxed by a learned potential and then loosely by DFT, which in a few left the potential's cell as it was.", "A label such as I1 counts that element's sites, in the structure's order.", "Our list of phases has no other structure of this formula, so none was compared.", "The gap of a halide in r²SCAN+rVV10 is typically 25 to 35% too narrow, by our tests.", "With spin–orbit coupling a gap in r²SCAN+rVV10 is usually too narrow, so it needn't be nearer the real one than the gap without."], "caution": "Some of these results are doubtful; see the notes after them.", "structure": {"cell": {"a": 15.111, "b": 8.568, "c": 7.101, "beta": 90.84}, "sites": [["Hg", "2a", 0, 0, 0], ["In", "4i", 0.1775, 0, 0.6058], ["I", "4i", 0.1818, 0, 0.2221], ["I", "4i", 0.3458, 0, 0.735], ["I", "8j", 0.0786, 0.244, 0.7514]], "relaxed_in": "r²SCAN+rVV10", "before_relaxation": {"source": "a calculated one from the Alexandria database", "space_group": "C2/m", "cell": {"a": 13.136, "b": 11.902, "c": 7.342, "beta": 93.42}, "sites": [["Hg", "2a", 0, 0, 0], ["In", "4i", 0.2155, 0, 0.6391], ["I", "4i", 0.2107, 0, 0.2632], ["I", "4i", 0.4131, 0, 0.7687], ["I", "8j", 0.1011, 0.1769, 0.7769]]}}, "values": {"formation_energy_eV_per_atom": -0.497, "energy_above_hull_meV_per_atom": 40, "cohesive_energy_eV_per_atom": 2.1, "band_gap_eV": 1.59, "gap_is_direct": false, "least_direct_gap_eV": 1.62, "density_g_per_cm3": 5.22, "volume_Å3_per_atom": 41.78, "magnetic_order": "none", "formation_energy_with_spin_orbit_eV_per_atom": -0.489, "band_gap_with_spin_orbit_eV": 1.39, "least_direct_gap_with_spin_orbit_eV": 1.43, "dimensions_of_bonding": 1, "is_polar": false, "nearest_neighbours_Å": {"In–I": 2.69, "Hg–I": 2.99}, "neighbours": {"Hg": "6 I (4 at 2.99 and 2 at 3.15 Å) [HgI₆ octahedron, angles 87 to 93°]", "In": "4 I (1 at 2.69, 1 at 2.73 and 2 at 2.78 Å) [InI₄ tetrahedron, angles 98 to 113°]", "I1": "1 In at 2.73 Å and 1 Hg at 3.15 Å (In–I–Hg 118°)", "I2": "1 In at 2.69 Å", "I3": "1 In at 2.78 Å and 1 Hg at 2.99 Å (In–I–Hg 85°)"}, "shortest_distances_of_other_pairs_Å": {"Hg–In": 3.91}, "lowest_mixture_of_other_formulas": [{"formula": "InI3", "space_group": "C2/m", "share_of_atoms": 0.727, "formation_energy_eV_per_atom": -0.614, "structure_is_by_analogy": true}, {"formula": "HgI2", "space_group": "Cmc2_1", "share_of_atoms": 0.273, "formation_energy_eV_per_atom": -0.332, "structure_is_from": "the Materials Project"}], "energy_above_that_mixture_meV_per_atom": 40}, "notes_on_the_results": {"notes": ["DFT reaches this structure both by itself and after a learned potential has taken the relaxation's first steps. No distortion of lower symmetry was looked for, except any that an order of spins or orbitals brings, so the crystal may be unstable against one.", "The crystal's relaxation moved far from the starting structure.", "Through its 6 I, Hg shares edges with 2 In, and corners with 2 In. Through its 4 I, In shares an edge with 1 Hg, and a corner with 1 Hg.", "The strongest bonds, judged by their lengths, form chains, and the shortest contact between those is I–I at 4.15 Å.", "The formation energy is relative to solid Hg, fcc In and solid I₂.", "No moments survive from a start with parallel spins.", "The band gap is indirect, from a point near k = (0.48, 0, −0.08) to a point near k = (0.04, 0, 0.42). The least direct gap lies at a point near k = (0.04, 0, 0.34). Here k is in the reciprocal axes of the conventional cell."]}, "run_times": {"relaxation_and_ground_state": ["The learned potential PET-MAD, first guess at the structure, which DFT may not use (11 atoms): 9 s on 4 vCPUs (AMD EPYC).", "r²SCAN+rVV10 single point, 3 runs (11 atoms): from 18 s (18 k-points) to 33 s (16 k-points, spin-polarised) on 4 vCPUs (Intel Xeon), summing to 84 s.", "r²SCAN+rVV10 relaxation, 4 runs (11 atoms): from 8 s (24 k-points, 2 steps) to 30 s (24 k-points, 12 steps) on 16 vCPUs (Intel Xeon), summing to 69 s.", "r²SCAN+rVV10 relaxation (11 atoms, 12 k-points, 11 steps): 55 s on 4 vCPUs (Intel Xeon).", "r²SCAN+rVV10 single point with band energies, 2 runs (11 atoms, 24 k-points): 11 s (bands at 45 k-points) and 17 s (bands at 67 k-points) on 16 vCPUs (Intel Xeon).", "r²SCAN+rVV10 single point with band energies (11 atoms, 24 k-points, bands at 16 k-points): 26 s on 4 vCPUs (Intel Xeon).", "r²SCAN+rVV10+SOC single point with band energies, 2 runs (11 atoms, 18 k-points): 14 s (bands at 12 k-points) and 22 s (with a search for the band edges over many further k-points) on 16 vCPUs.", "Together these used 47 vCPU-minutes."]}}